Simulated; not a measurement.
{"formula": "NiGe", "space_group": "Pnma", "property": "shifts of the vibrations at Γ with pressure", "method": {"name": "harmonic modes at Γ, from force constants by perturbation theory in r²SCAN, in cells with 2% less and more volume, with the shape and atoms relaxed", "program": "The DFT code, with our own scripts for the modes and their slopes", "known_error": "In our only test on a metal, Sb, the slope was nearly twice the measured one, while in 14 insulators without moments, half of 62 measured slopes, all under 10 cm⁻¹ per GPa, were met within 0.4."}, "notes": ["A Grüneisen parameter is −d ln ν/d ln V, and a slope is that times the frequency over the bulk modulus, both at zero pressure and 0 K.", "In our tests, two codes' Grüneisen parameters differed by up to 0.15 for lines above 170 cm⁻¹, and mostly by up to 0.4 for those from 90 to 150, and none under 90 was compared. For a line near 90 cm⁻¹ that pressure softens fast, they were −5.9 and −4.4.", "The k-points can move a metal's low modes far: in our tests a denser mesh raised one by half in one metal, and made a large imaginary one real in another."], "caution": "Some of these results are doubtful; see the notes after them.", "structure": {"cell": {"a": 5.295, "b": 3.464, "c": 5.794}, "sites": [["Ni", "4c", 0.0053, 0.25, 0.1925], ["Ge", "4c", 0.1904, 0.25, 0.5869]], "relaxed_in": "r²SCAN", "starting_structure": "a measured one from the Crystallography Open Database"}, "values": {"highest_mode_slope_cm-1_per_GPa": 3.0, "highest_mode_gruneisen_parameter": 1.6, "least_gruneisen_parameter_of_modes_from_50_cm-1": 0.9, "modes": [{"frequency_cm-1": 105, "symmetry": "B1g", "allowed_in": "Raman", "gruneisen_parameter": 1.6, "slope_cm-1_per_GPa": 1.1, "kinetic_energy_and_motion": "Ge 56%, Ni 44%"}, {"frequency_cm-1": 142, "symmetry": "Ag", "allowed_in": "Raman", "gruneisen_parameter": 2.1, "slope_cm-1_per_GPa": 2.0, "kinetic_energy_and_motion": "Ge 59%, Ni 41%"}, {"frequency_cm-1": 160, "symmetry": "Ag", "allowed_in": "Raman", "gruneisen_parameter": 2.1, "slope_cm-1_per_GPa": 2.3, "kinetic_energy_and_motion": "Ge 79%, Ni 21%"}, {"frequency_cm-1": 161, "symmetry": "B2g", "allowed_in": "Raman", "gruneisen_parameter": 0.9, "slope_cm-1_per_GPa": 1.0, "kinetic_energy_and_motion": "Ge 74%, Ni 26%"}, {"frequency_cm-1": 199, "symmetry": "Ag", "allowed_in": "Raman", "gruneisen_parameter": 1.7, "slope_cm-1_per_GPa": 2.3, "kinetic_energy_and_motion": "Ni 82%, Ge 18%"}, {"frequency_cm-1": 225, "symmetry": "B2g", "allowed_in": "Raman", "gruneisen_parameter": 2.14, "slope_cm-1_per_GPa": 3.3, "kinetic_energy_and_motion": "Ge 65%, Ni 35%"}, {"frequency_cm-1": 243, "symmetry": "B1g", "allowed_in": "Raman", "gruneisen_parameter": 2.35, "slope_cm-1_per_GPa": 3.9, "kinetic_energy_and_motion": "Ni 56%, Ge 44%; stretches Ni–Ge"}, {"frequency_cm-1": 260, "symmetry": "Ag", "allowed_in": "Raman", "gruneisen_parameter": 2.1, "slope_cm-1_per_GPa": 3.7, "kinetic_energy_and_motion": "Ni 56%, Ge 44%; stretches Ni–Ge"}, {"frequency_cm-1": 278, "symmetry": "B2g", "allowed_in": "Raman", "gruneisen_parameter": 1.58, "slope_cm-1_per_GPa": 3.0, "kinetic_energy_and_motion": "Ni 56%, Ge 44%; stretches Ni–Ge"}, {"frequency_cm-1": 279, "symmetry": "B1u", "allowed_in": "infrared", "gruneisen_parameter": 1.6, "slope_cm-1_per_GPa": 3.0, "kinetic_energy_and_motion": "Ni 57%, Ge 43%; stretches Ni–Ge"}], "other_modes_as_cm-1_and_gruneisen_parameter": [[143, 1.6], [156, 2.0], [161, 2.6], [168, 1.3], [184, 1.87], [201, 2.11], [202, 1.98], [219, 2.13], [227, 1.58], [238, 1.85], [261, 1.73]], "bulk_modulus_GPa": 147, "percent_change_of_axes_for_1_percent_of_volume": {"a": 0.19, "b": 0.35, "c": 0.46}}, "ground_state": {"method": "r²SCAN", "program": "dft", "energy_above_hull_meV_per_atom": 0, "magnetic_order": "none"}, "notes_on_the_results": {"notes": ["If it's really a metal, free electrons largely hide the infrared lines.", "A separate calculation of its harmonic spectrum, by frozen waves, found no imaginary mode at its own wavevectors."]}, "run_times": {"this_property": ["r²SCAN relaxation in a fixed cell, 6 runs (8 atoms, 840 k-points): from 26 s (1 step) to 60 s (4 steps) on 16 vCPUs, summing to 4.3 min.", "r²SCAN DFPT Γ-point phonons with their ground state, 3 runs (8 atoms, 840 k-points): 6.9 to 17 min each on 16 vCPUs, summing to 36 min.", "Together these used 11 vCPU-hours."]}}